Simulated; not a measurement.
{"formula": "Sc2SbTe", "space_group": "P6_3/mmc", "property": "Raman spectrum", "method": {"name": "harmonic modes at Γ, from force constants by displacements in r²SCAN+rVV10", "program": "The DFT code, with our own scripts for the modes and their symmetries", "known_error": "In our tests on 8 metals, half of 23 measured Raman lines were met within 2.1%, but three were 13 to 15% off."}, "notes": ["Only a few kinds of bond are examined in naming a mode's motion, so it may also stretch others.", "The lines' areas aren't calculated.", "The k-points can move a metal's low modes far: in our tests a denser mesh raised one by half in one metal, and made a large imaginary one real in another.", "The values leave out spin–orbit coupling."], "caution": "Some of these results are doubtful; see the notes after them.", "structure": {"cell": {"a": 4.134, "c": 13.643}, "sites": [["Sc", "4f", "1/3", "2/3", 0.6175], ["Sb", "2a", 0, 0, 0], ["Te", "2c", "1/3", "2/3", 0.25]], "relaxed_in": "r²SCAN+rVV10", "starting_structure": "a calculated one, made by putting other elements into a structure from the Materials Project or the Crystallography Open Database and relaxing it with the learned potential PET-OMat"}, "values": {"lines_allowed_by_symmetry": 4, "strongest_line_cm-1": null, "strongest_line_percent_of_area": null, "strongest_line_efficiency_1e-9_per_cm_per_sr": null, "total_efficiency_1e-9_per_cm_per_sr": null, "lines": [{"frequency_cm-1": 79, "symmetry": "E2g", "kinetic_energy_and_motion": "Te 86%"}, {"frequency_cm-1": 178, "symmetry": "E1g", "kinetic_energy_and_motion": "Sc 100%; stretches Sc–Sb and Sc–Te"}, {"frequency_cm-1": 192, "symmetry": "E2g", "kinetic_energy_and_motion": "Sc 86%; stretches Sc–Te and Sc–Sb"}, {"frequency_cm-1": 234, "symmetry": "A1g", "kinetic_energy_and_motion": "Sc 100%; stretches Sc–Te and Sc–Sb"}], "optical_modes_by_where_symmetry_allows_them": {"Raman": "A1g + E1g + 2E2g", "infrared": "2A2u + 2E1u", "neither Raman nor infrared": "2B1g + 2B2u + 2E2u"}}, "ground_state": {"method": "r²SCAN+rVV10", "program": "dft", "energy_above_hull_meV_per_atom": 0, "magnetic_order": "none"}, "notes_on_the_results": {"notes": ["In r²SCAN+rVV10 the crystal has no gap, so any laser would be in resonance.", "A separate calculation of its harmonic spectrum, by frozen waves, found no imaginary mode at its own wavevectors.", "The remaining notes are on the crystal's structure and ground state.", "Learned potentials relaxed some other structures of this formula and put them higher, and DFT didn't calculate them, so one may still be lower."]}, "run_times": {"this_property": ["r²SCAN+rVV10 finite-difference Γ-point phonons with their ground state (8 atoms, 576 k-points): 2.0 min on 16 vCPUs (AMD EPYC)."]}}